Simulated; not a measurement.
{"formula": "TaFeNiIr", "space_group": "Pmmm", "property": "Bader charges", "method": {"name": "r²SCAN, with Bader's analysis of the density", "program": "our DFT code", "known_error": "In our tests on over 100 crystals, our DFT code's and VASP's mean charges of an element differed by 0.01 e in the median, and by about 0.3 e at most, in perchlorates, where our DFT code's match a calculation with all the electrons."}, "notes": ["A Bader charge is not an oxidation state: in a salt it's usually smaller, and in an alloy it also counts how the atoms share the space.", "Our own script averages the atoms' charges, and gives any maximum of the density on a bond between two like atoms of a non-metal or metalloid to those atoms.", "Electrons between the atoms, as in an electride, count as an atom's unless the density has a maximum there.", "The values leave out spin–orbit coupling.", "The remaining notes are on the crystal's structure and ground state.", "r²SCAN puts the magnetic metals Cr, Fe and Co too low in energy beside many of their compounds, so one that has been made can seem unstable, most of all where that element is among its competing phases.", "r²SCAN can give a metal moments that are too large, or that the real one lacks, and can choose the wrong order."], "values": {"mean_charges_e": {"Ta": 1.41, "Fe": 0.17, "Ni": -0.31, "Ir": -1.26}, "mean_basin_volumes_Å3": {"Ta": 12.4, "Fe": 11.0, "Ni": 11.6, "Ir": 18.3}}, "structure": {"cell": {"a": 3.74, "b": 3.779, "c": 3.773}, "sites": [["Ta", "1a", 0, 0, 0], ["Fe", "1f", 0.5, 0.5, 0], ["Ni", "1d", 0.5, 0, 0.5], ["Ir", "1g", 0, 0.5, 0.5]], "relaxed_in": "r²SCAN", "starting_structure": "a calculated one from the Alexandria database"}, "ground_state": {"method": "r²SCAN", "program": "our DFT code", "energy_above_hull_meV_per_atom": 40, "magnetic_order": "ferromagnetic"}, "run_times": {"this_property": ["Our DFT code, r²SCAN single point with Bader charges (4 atoms, 4,056 k-points, spin-polarised): 45 s on 16 vCPUs (AMD EPYC)."]}}